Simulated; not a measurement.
{"formula": "Dy(NO3)3", "space_group": "P2_1/c", "property": "orbital make-up of the electronic states", "method": {"name": "r²SCAN+rVV10, with Löwdin's projections of the states", "program": "our DFT code", "known_error": "In our tests on 61 crystals, our DFT code and VASP agreed within 0.05 eV on a centre and 1 point on a share nine times in ten, but another choice of orbitals often changes a share by 10 to 60% of itself, and typically moves a centre by 0.1 eV, or by 0.3 for an early metal's d and 0.7 for a metal's p."}, "notes": ["Our DFT code projects the states on free atoms' orbitals, made orthogonal by Löwdin's method, and our own script averages over energy, so counts and shares are approximate.", "A shell's centre is the mean energy of the middle 80% of its filled states, over all its element's atoms, and its marks are the means around their 10% and 90% points. Its count includes its share of the bonds, so a formally empty shell has one too.", "What a shell has below the lowest energy that is counted, as in the 2s bands of N, O and F, is left out, so its count can be short.", "Energies are from the valence-band top, and states are counted down to −12 eV. A shell may have gaps between its marks, so its centre is a mean and needn't be a level. Weight in a distant band can pull a mark far out, and the centre too.", "The shares of the highest filled and the lowest empty state are means over any states that are degenerate with them. Those within 0.3 eV can differ, since a flatter band nearby can outweigh that state.", "The rest of the states lies in shells that aren't named, such as most elements' outer s, or in no orbital, as between the atoms. Most metals' empty p shells aren't projected on, so their neighbours' counts and shares take in part of that weight.", "The d shell of Dy is wide enough to take in part of the neighbours' states, so its weight in the filled states can be too high.", "The remaining notes are on the crystal's structure and ground state.", "Dy is calculated as trivalent, with its 4f electrons held in the core, so their moment and levels are left out. Its PAW file is pslibrary's, regenerated with an added f projector that was set by agreement with VASP.", "The gap in r²SCAN+rVV10 is usually too narrow, but the 4f levels that are left out, above all Pr's and Tb's, can really lie inside a wide gap, and make the real one narrower still."], "values": {"filled_shells": {"Dy 5d": {"electrons_per_atom": 1.2, "centre_eV": -4.23, "lower_mark_eV": -9.0, "upper_mark_eV": -0.6}, "N 2p": {"electrons_per_atom": 1.8, "centre_eV": -7.56, "lower_mark_eV": -8.1, "upper_mark_eV": -7.0}, "O 2p": {"electrons_per_atom": 4.4, "centre_eV": -3.01, "lower_mark_eV": -8.1, "upper_mark_eV": -0.5}}, "shares_within_0.3_eV_of_the_valence_band_top_percent": {"O 2p": 97, "Dy 5d": 2, "the rest": 1}, "shares_within_0.3_eV_of_the_conduction_band_bottom_percent": {"O 2p": 51, "N 2p": 39, "Dy 5d": 6, "the rest": 3}, "shares_of_the_highest_filled_state_percent": {"O 2p": 98, "Dy 5d": 1, "the rest": 1}, "shares_of_the_lowest_empty_state_percent": {"O 2p": 48, "N 2p": 40, "Dy 5d": 9, "the rest": 4}}, "structure": {"cell": {"a": 10.854, "b": 6.087, "c": 9.54, "beta": 93.05}, "sites": [["Dy", "4e", 0.2377, 0.1786, 0.2109], ["N", "4e", 0.0079, 0.1115, 0.6721], ["N", "4e", 0.2891, 0.7297, 0.1947], ["N", "4e", 0.3842, 0.2147, 0.9691], ["O", "4e", 0.0477, 0.2629, 0.0808], ["O", "4e", 0.0787, 0.0691, 0.7778], ["O", "4e", 0.0973, 0.5337, 0.8417], ["O", "4e", 0.2218, 0.6777, 0.601], ["O", "4e", 0.2651, 0.231, 0.9561], ["O", "4e", 0.3143, 0.5314, 0.1868], ["O", "4e", 0.3319, 0.6571, 0.7951], ["O", "4e", 0.4286, 0.1543, 0.0851], ["O", "4e", 0.4436, 0.2391, 0.3678]], "relaxed_in": "r²SCAN+rVV10", "starting_structure": "a calculated one from the Materials Project"}, "ground_state": {"method": "r²SCAN+rVV10", "program": "our DFT code", "energy_above_hull_meV_per_atom": 0, "magnetic_order_without_4f_moments": "none"}, "run_times": {"this_property": ["Our DFT code, r²SCAN+rVV10 single point with density of states (52 atoms, 36 k-points, 270-point k-mesh for the density of states): 1.8 min on 16 vCPUs (AMD EPYC)."]}}